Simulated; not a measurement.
{"formula": "HfFeCoIn", "space_group": "F-43m", "property": "magnetic moments under pressure", "method": {"name": "r²SCAN, from cells of slightly less and more volume with the shape and atoms relaxed, at 0 K", "program": "dft", "known_error": "In our tests of r²SCAN on three strongly magnetic metals, the net moment's fall with pressure was within 12% of the measured one in two of them, but three times too small in YFe₂, and in 29 crystals whose d ln m/d ln V was 1 or more, another meta-GGA found no magnetic order in half, and typically differed by a factor of two in the rest."}, "notes": ["The values leave out spin–orbit coupling.", "The remaining notes are on the crystal's structure and ground state.", "r²SCAN puts the magnetic metals Cr, Fe and Co too low in energy beside many of their compounds, so one that has been made can seem unstable, most of all where that element is among its competing phases.", "r²SCAN can give a metal moments that are too large, or that the real one lacks, and can choose the wrong order."], "caution": "Some of these results are doubtful; see the notes after them.", "structure": {"cell": {"a": 6.292}, "sites": [["Hf", "4a", 0, 0, 0], ["Fe", "4c", 0.25, 0.25, 0.25], ["Co", "4d", 0.75, 0.75, 0.75], ["In", "4b", 0.5, 0.5, 0.5]], "relaxed_in": "r²SCAN", "starting_structure": "a calculated one from the Open Quantum Materials Database"}, "values": {"log_moment_slope_with_log_volume": 1.46, "hydrostatic_bulk_modulus_GPa": 130}, "ground_state": {"method": "r²SCAN", "program": "dft", "energy_above_hull_meV_per_atom": 164, "magnetic_order": "antiferromagnetic"}, "notes_on_the_results": {"notes": ["Those differ slightly, which adds to the error of any difference between the runs, and can by itself fail a check.", "With 2% less and more volume (steps of 0.02 in ln V), and the shape and atoms relaxed, in the same magnetic order, the pressure changes by +2.72 and −2.49 GPa, which is a bulk modulus of 130 GPa.", "The integral of the spin density's size, which is 1.08 μB per atom, changes by −2.99% when squeezed and by +2.84% when stretched, so d ln m/d ln V is 1.46.", "Its elastic constants didn't settle whether the structure is mechanically stable, and these results are for it with its symmetry kept.", "The remaining notes are on the crystal's structure and ground state.", "In its magnetic order, a distortion strains the crystal by up to 1.8%, which is averaged out in the structure that is given."]}, "run_times": {"this_property": ["r²SCAN relaxation in a fixed cell, 3 runs (8 atoms, 720 k-points, spin-polarised, 1 step): 43 to 62 s each on 16 vCPUs (Intel Xeon), summing to 2.5 min.", "r²SCAN relaxation in a fixed cell, 2 runs (8 atoms, 720 k-points, spin-polarised, 1 step): 27 to 38 s each on 16 vCPUs (Intel Xeon).", "Together these used 58 vCPU-minutes."]}}